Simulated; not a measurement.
{"formula": "Tl2Ag2PuSe4", "space_group": "C2/m", "property": "orbital make-up of the electronic states", "method": {"name": "r²SCAN+rVV10, with Löwdin's projections of the states", "program": "our DFT code", "known_error": "In our tests on 61 crystals, our DFT code and VASP agreed within 0.05 eV on a centre and 1 point on a share nine times in ten, but another choice of orbitals often changes a share by 10 to 60% of itself, and typically moves a centre by 0.1 eV, or by 0.3 for an early metal's d and 0.7 for a metal's p."}, "notes": ["Our DFT code projects the states on free atoms' orbitals, made orthogonal by Löwdin's method, and our own script averages over energy, so counts and shares are approximate.", "A shell's centre is the mean energy of the middle 80% of its filled states, over all its element's atoms, and its marks are the means around their 10% and 90% points. Its count includes its share of the bonds, so a formally empty shell has one too.", "Energies are from the valence-band top, and states are counted down to −12 eV, or −17 for Tl 6s, Tl 6p, Pu 6d and Se 4p. A shell may have gaps between its marks, so its centre is a mean and needn't be a level. Weight in a distant band can pull a mark far out, and the centre too.", "In reality the 5f states of Pu are much changed by spin–orbit coupling and by correlation, which are left out, so their figures are only a rough guide.", "The shares of the highest filled and the lowest empty state are means over any states that are degenerate with them. Those within 0.3 eV can differ, since a flatter band nearby can outweigh that state.", "The rest of the states lies in shells that aren't named, such as most elements' outer s, or in no orbital, as between the atoms. Most metals' empty p shells aren't projected on, so their neighbours' counts and shares take in part of that weight.", "The d shell of Pu is wide enough to take in part of the neighbours' states, so its weight in the filled states can be too high.", "These states are calculated without spin–orbit coupling, which would split Se 4p and Tl 6p, and could mix or swap the make-up of the band edges.", "The remaining notes are on the crystal's structure and ground state.", "A partly filled 5f shell has several states in r²SCAN, and a calculation can end in one that is up to 0.1 eV per atom above the lowest, with another gap and another ranking of the magnetic orders.", "r²SCAN puts the filled 5f levels of plutonium too high and the empty ones too low, so the real gap may be much wider than r²SCAN's.", "The ground state's band edges weren't searched for again with spin–orbit coupling, so its gap with that may be too wide. The ground state's two gaps alone don't show whether spin–orbit coupling has inverted the bands.", "With spin–orbit coupling a gap in r²SCAN+rVV10 is usually too narrow, unless the bands are inverted, so it needn't be nearer the real one than the gap without.", "r²SCAN+rVV10 can choose the wrong magnetic order, or give one to a crystal that really has none."], "caution": "The crystal's structure or ground state is in some doubt; see the notes after the results.", "values": {"filled_shells": {"Tl 6s": {"electrons_per_atom": 1.9, "centre_eV": -4.5, "lower_mark_eV": -6.0, "upper_mark_eV": -1.1}, "Tl 6p": {"electrons_per_atom": 1.0, "centre_eV": null, "lower_mark_eV": null, "upper_mark_eV": -0.9}, "Ag 4d": {"electrons_per_atom": 9.8, "centre_eV": -3.81, "lower_mark_eV": -4.7, "upper_mark_eV": -1.9}, "Pu 6d": {"electrons_per_atom": 2.4, "centre_eV": null, "lower_mark_eV": null, "upper_mark_eV": -1.2}, "Pu 5f": {"electrons_per_atom": 5.2, "centre_eV": -1.27, "lower_mark_eV": -2.1, "upper_mark_eV": -0.4}, "Se 4p": {"electrons_per_atom": 4.5, "centre_eV": -2.23, "lower_mark_eV": -4.8, "upper_mark_eV": -0.5}}, "shares_within_0.3_eV_of_the_valence_band_top_percent": {"Se 4p": 50, "Pu 5f": 29, "Ag 4d": 13, "Tl 6s": 3, "Pu 6d": 2, "Tl 6p": 2, "the rest": 2}, "shares_within_0.3_eV_of_the_conduction_band_bottom_percent": {"Pu 5f": 71, "Se 4p": 20, "Tl 6p": 3, "Ag 4d": 2, "Pu 6d": 1, "Tl 6s": 1, "the rest": 2}, "shares_of_the_highest_filled_state_percent": {"Pu 5f": 60, "Se 4p": 25, "Tl 6s": 9, "Ag 4d": 4, "Tl 6p": 1, "the rest": 1}, "shares_of_the_lowest_empty_state_percent": {"Pu 5f": 83, "Se 4p": 11, "Tl 6p": 2, "Ag 4d": 1, "Pu 6d": 1, "the rest": 2}}, "structure": {"cell": {"a": 15.292, "b": 4.209, "c": 7.825, "beta": 111.23}, "sites": [["Tl", "4i", 0.1348, 0, 0.5733], ["Ag", "4i", 0.3182, 0, 0.0184], ["Pu", "2a", 0, 0, 0], ["Se", "4i", 0.1966, 0, 0.2061], ["Se", "4i", 0.4928, 0, 0.243]], "relaxed_in": "r²SCAN+rVV10", "starting_structure": "a calculated one from the Alexandria database"}, "ground_state": {"method": "r²SCAN+rVV10", "program": "our DFT code", "energy_above_hull_meV_per_atom": 0, "magnetic_order": "antiferromagnetic"}, "notes_on_the_results": {"notes": ["Part of Tl 6p lies far down, among the s bands, which pull its lower mark down to −12.5 eV, and can pull its centre too, which comes out at −3.96 eV, so neither is given as a value.", "Part of Pu 6d lies far down, among the s bands, which pull its lower mark down to −12.5 eV, and can pull its centre too, which comes out at −4.29 eV, so neither is given as a value.", "The remaining notes are on the crystal's structure and ground state.", "The ground state's moments on plutonium are the spins alone, without the orbital moments that spin–orbit coupling brings. The real moments on plutonium, and their order, may be quite different, or they may vanish.", "Against the structure on which the magnetic orders were first compared, the lowest one's relaxation strains the crystal by up to 1.9% and shifts atoms by up to 0.05 Å."]}, "run_times": {"this_property": ["Our DFT code, r²SCAN+rVV10 single point with density of states (18 atoms, 4×4×4 k-mesh, 8×8×8 k-mesh for the density of states, spin-polarised): 5.8 min on 16 vCPUs (Intel Xeon)."]}}